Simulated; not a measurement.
{"formula": "MnTe", "space_group": "Fm-3m", "property": "band gap", "method": {"name": "HSE06, without phonons or spin–orbit coupling, but for the values that name the coupling", "program": "dft", "known_error": "In our tests on eight chalcogenides of divalent manganese, HSE06 missed the measured gap by 0.3 eV on average, and was about 1 eV too narrow in the one oxide."}, "notes": ["Whether the gap is direct is judged in the zone of the magnetic cell, which is twice as large as the crystal's primitive cell and folds its bands.", "HSE06 can hold up moments and open a false gap in a compound that is really a metal, as many with one d electron or a mixed valence are.", "That is with the moments along c, and is only an estimate, since a magnet's band edges may be other states in the two methods.", "The remaining notes are on the crystal's structure and ground state.", "A real form can lie above another if it is made at high pressure or temperature. DFT can also misrank two forms, as r²SCAN puts rutile above anatase, and hcp Co above bcc.", "r²SCAN+rVV10 can choose the wrong magnetic order, or give one to a crystal that really has none."], "values": {"band_gap_eV": 0.94, "gap_type": "indirect", "least_direct_gap_eV": 1.86, "band_gap_with_spin_orbit_eV": 0.79}, "measured": ["Measured on MnTe (NiAs type, P63/mmc): band gap 1.3 eV.", "Measured on MnTe (hexagonal, P63/mmc): optical gap 1.25 eV (300 K, optical absorption and reflection).", "Measured on MnTe (NiAs type, P63/mmc): smallest direct gap 1.3 eV (approximate)."], "structure": {"cell": {"a": 5.793}, "sites": [["Mn", "4a", 0, 0, 0], ["Te", "4b", 0.5, 0.5, 0.5]], "relaxed_in": "r²SCAN+rVV10", "starting_structure": "a calculated one from the Materials Project"}, "ground_state": {"method": "r²SCAN+rVV10", "program": "dft", "energy_above_hull_meV_per_atom": 57, "band_gap_eV": 0.56, "band_gap_with_spin_orbit_eV": 0.4, "magnetic_order": "antiferromagnetic"}, "notes_on_the_results": {"notes": ["The gap with spin–orbit coupling is HSE06's, less the 0.15 eV that the coupling takes from the gap in r²SCAN+rVV10 on this structure.", "The remaining notes are on the crystal's structure and ground state.", "The crystal lies 57 meV per atom above another structure of this formula, one from our own calculations in space group P4/nmm."]}, "run_times": {"this_property": ["HSE06 single point with band energies (4 atoms, 64 k-points, bands at 6 k-points, spin-polarised): 17 s on 16 vCPUs (AMD EPYC).", "PBEsol+U single point, 2 runs (4 atoms, 36 k-points, spin-polarised): 4 to 5 s each on 4 vCPUs (AMD EPYC).", "PBEsol+U search for the lowest filling of the orbitals (4 atoms, 36 k-points, spin-polarised, light settings): 3 s on 4 vCPUs (AMD EPYC).", "HSE06 single point with band energies (4 atoms, 64 k-points, bands at 6 k-points, spin-polarised): 55 s on 16 vCPUs (AMD EPYC).", "Together these used 20 vCPU-minutes."]}}